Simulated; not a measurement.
{"step": "Rh(C2H4)2(Cp)* + H* → Rh(C2H4)2* + CpH*", "abbreviations": {"CpH": "cyclopentadiene, C5H6", "Cp": "cyclopentadienyl, C5H5"}, "face": "Rh(111)", "about": "Part of a network of reactions for the thermal atomic layer deposition of Rh on itself. The slab was cut from the crystal at rev-vdW-DF2's lattice (a = 3.811 Å), and is 6.6 Å thick, with its lowest 50% of atoms held. In rev-vdW-DF2's tests of this slab with Cl, CO and an adatom, a finer k-mesh than the energies' moved an energy of adsorption by up to 0.01 eV (0.6%), a wider cell (where the site was the same) by 0.04 eV (2.1%), and more held layers by 0.06 eV (3.0%), where the percentages are of those energies' mean size. The clean slab has no moment in rev-vdW-DF2, but r²SCAN+rVV10 has a magnetic state that is 3 meV an atom lower, which isn't used.", "method": "Plane-wave PAW DFT in our DFT code. rev-vdW-DF2 made the structures and vibrations, from starts that learned potentials proposed, and r²SCAN+rVV10, optB88-vdW and RPBE are single points on those structures. optB88-vdW is close kin to rev-vdW-DF2, so their agreement shows little, and RPBE has no dispersion, so it binds large fragments too weakly. A star marks what is adsorbed. Each fragment is alone in its cell on a clean face, where a film that grows is crowded and rough. Energies are electronic, with no zero-point energy unless they say so. The slab is Rh100, with its lowest 50 atoms held, in a cell of 1.57 nm² by 27.5 Å, with a dipole correction. Its k-mesh is 2×2 shifted for structures and 3×3 for energies, which are extrapolated from a Gaussian smearing of 0.2 eV. Each energy had a search for lower electronic states. rev-vdW-DF2's also tested for a magnet, and the other methods have spin only where it found one. Wavenumbers are with the slab held still, so by the reduced mass the stretch of a bond to one of its atoms is too low, by up to about half where that atom is much the lighter. Reactants and products are each at their lowest found, and apart, from runs that aren't among those timed here. For a metal complex that any cycle doses, a whole silane, H2, O2, O3 and N2O, that is only among the forms in which it lands from the gas. Atoms count as bonded within 1.22 times the sum of their covalent radii plus 0.1 Å, and hollows of different stacking aren't told apart.", "search": "The learned potential PET-MAD began 64 scans, and refined the lowest. Another learned potential climbed from 32 copies of the lowest tops. DFT tried 2 of the lowest paths, and a lower one may exist. Moves between sites and conformers are taken to be faster than the step. One calculator jumped between all these structures, which is the likely cause of any warning on its trajectory's energy.", "known_errors": ["Against 15 barriers of small molecules on Ru, Rh, Ir and NiAl, derived from measurements (three are those of functionals that match molecular beams, one of them RPBE), the mean absolute error was 0.41 eV (46% of the mean size) in rev-vdW-DF2, 0.50 (55%) in r²SCAN+rVV10, 0.35 (39%) in optB88-vdW and 0.16 (18%) in RPBE. On average rev-vdW-DF2 put the 7 from the gas 0.56 eV (77%) too low, the 5 splittings on the surface 0.29 eV (31%) too low and the 3 recombinations 0.28 eV (22%) too high. In rev-vdW-DF2, 29 differences between them of over 0.2 eV (0.87 on average) were 58% off, and 86% had the right sign. So rev-vdW-DF2 missed our pass mark (0.2 eV and 25%, with differences under 50% off and 85% right in sign). RPBE met it. Trends between faces are barely tested. No measured case had a halogen, a precursor or a large ligand, or was on Mo or a silicide.", "In all 26 whole reactions that were checked against tabulated enthalpies (of metal halides, carbonyls and RuO₄), all four methods put the way from the gaseous precursor to the film too far uphill, by a mean 1.6 to 1.9 eV a molecule (47% to 57% of the mean size). Their spread doesn't show this error, and how it's shared among the steps is unknown.", "A random 162 steps were searched again on PET-MAD alone, about three times as hard and from another seed. In rev-vdW-DF2 its top was over 0.1 eV lower (about 14% of a typical barrier) in 24, and that much higher in 11. Only 10 of the lower ones were converged saddles that lead to the products, and those were at most 0.5 eV lower.", "As a test of the program alone, VASP made r²SCAN+rVV10 single points on the same structures for 1099 steps of smaller fragments without spin. Its barriers differed from our DFT code's by a mean 0.004 eV (0.6% of their mean size), and by at most 0.03."], "outcome": "On the lowest proposed path DFT couldn't converge this step's saddle, so the barrier is only an estimate, which may be too high or too low. The top is no stationary point: DFT relaxed it with its reacting coordinates held where PET-MAD's path was highest, and with springs on any other bond within the adsorbate that was about to part. Its distances from the slab were held too, as a first relaxation slid away from that point or was otherwise unsound. ", "reaction_energy_eV": {"rev-vdW-DF2": -1.26, "r²SCAN+rVV10": -1.38, "optB88-vdW": -1.32, "RPBE": -0.73, "range": "0.65 eV, 55% of their mean size (0.12 eV without RPBE)", "signs": "agree"}, "in_rev-vdW-DF2": {"apart": {"Rh(C2H4)2(Cp)*": "C to 1 Rh (×5)", "H*": "H to 3 Rh", "Rh(C2H4)2*": "Rh to 3 Rh; C to 1 Rh", "CpH*": "C to 1 Rh (×4)"}, "at_the_top": {"bonds_to_the_slab_Å": {"C14–Rh(s)": [2.17], "C16–Rh(s)": [2.12], "C18–Rh(s)": [2.18], "C20–Rh(s)": [2.23], "C22–Rh(s)": [2.18], "H24–Rh(s)": [1.81, 1.83, 1.96]}, "own_bonds_Å": {"Rh1–C2": 2.09, "Rh1–C5": 2.09, "C2–C5": 1.42, "Rh1–C8": 2.08, "Rh1–C11": 2.1, "C8–C11": 1.42, "C14–C16": 1.48, "C16–C18": 1.48, "C18–C20": 1.44, "C14–C22": 1.45, "C20–C22": 1.48}, "bader_charge_e": -0.08, "bader_charges_e": {"Rh1": 0.43, "C2": -0.08, "C5": -0.06, "C8": -0.07, "C11": -0.08, "C14": -0.14, "C16": -0.1, "C18": -0.1, "C20": -0.14, "C22": -0.14}, "work_function_eV": {"clean": 5.42, "with_it": 4.06}, "d_band_centre_of_the_bonded_atoms_when_clean_eV": -1.77, "largest_move_of_a_slab_atom_Å": 0.16}}, "notes": ["Rh(C2H4)2(Cp)* is taken as it lands from the gas, with no full bond from its Rh to the slab. A form with one may be much lower, and may be the one in which it lands on another face.", "Whatever has over nine atoms other than H is in a wider cell than the rest. Each energy is taken against its own cell's clean slab."], "run_times": ["a search for a fragment's poses with the learned potential PET-MAD (123 atoms): 1,338 s on 16 vCPUs (AMD EPYC).", "a search for a step's saddles with the learned potential PET-MAD (124 atoms): 7,949 s on 16 vCPUs (AMD EPYC).", "rev-vdW-DF2 search for a saddle and its ends in our DFT code, with the learned potential PET-MAD choosing the steps (124 atoms): 10,947 s on 16 vCPUs (AMD EPYC).", "rev-vdW-DF2 relaxation of a slab in our DFT code (100 atoms): 59 s on 16 vCPUs (AMD EPYC).", "rev-vdW-DF2 single point on a slab in our DFT code, with a search for lower electronic states, 2 runs (100 atoms): 39 to 933 s each on 16 vCPUs (AMD EPYC).", "r²SCAN+rVV10 single point on a slab in our DFT code, with a search for lower electronic states, 2 runs (100 to 124 atoms): 298 to 530 s each on 16 vCPUs (AMD EPYC).", "optB88-vdW single point on a slab in our DFT code, with a search for lower electronic states, 2 runs (100 to 124 atoms): 86 to 210 s each on 16 vCPUs (AMD EPYC).", "RPBE single point on a slab in our DFT code, with a search for lower electronic states, 2 runs (100 to 124 atoms): 68 to 152 s each on 16 vCPUs (AMD EPYC).", "searches for saddles and their ends with a learned potential, and not DFT (124 atoms): 15 s on one shared H100.", "rev-vdW-DF2 relaxation of a held top in our DFT code, with the learned potential PET-MAD choosing the steps (124 atoms): 236 s on 16 vCPUs (AMD EPYC).", "a run of our DFT code that needed more memory (124 atoms): 2,007 s on 16 vCPUs (AMD EPYC).", "rev-vdW-DF2 single point on a slab in our DFT code, with a search for lower electronic states (124 atoms): 671 s on 32 vCPUs (AMD EPYC).", "rev-vdW-DF2 force constants of an adsorbate by finite differences in our DFT code, 4 runs (124 atoms): 2,164 to 2,450 s each on 16 vCPUs (AMD EPYC)."]}